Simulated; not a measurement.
{"formula": "MoRu6Al5", "space_group": "Immm", "property": "electric field gradients and quadrupole couplings", "method": {"name": "r²SCAN", "program": "dft", "known_error": "In our tests on 74 crystals, 83 quadrupole couplings of various elements lay typically 10% from the measured ones, and within 25% four times in five, though small ones can be far off."}, "notes": ["The gradients are for atoms at rest. Vzz is the tensor's principal value of largest size. A coupling is the size of eQVzz/h, for the isotope's tabulated quadrupole moment Q (Stone, IAEA, INDC(NDS)-0833, 2021). A site's number counts its element's sites in the structure's order."], "caution": "Some of these results are doubtful; see the notes after them.", "values": {"sites": {"Mo": {"Vzz_1e21_V_per_m2": -0.57, "asymmetry": 0.27, "isotope": "95Mo", "quadrupole_coupling_size_MHz": 0.302, "highest_NQR_line_MHz": 0.089}, "Ru1": {"Vzz_1e21_V_per_m2": 2.76, "asymmetry": 0.41, "isotope": "101Ru", "quadrupole_coupling_size_MHz": 30.7, "highest_NQR_line_MHz": 8.93}, "Ru2": {"Vzz_1e21_V_per_m2": 2.3, "asymmetry": 0.09, "isotope": "101Ru", "quadrupole_coupling_size_MHz": 25.5, "highest_NQR_line_MHz": 7.65}, "Al1": {"Vzz_1e21_V_per_m2": -0.35, "asymmetry": 0.88, "Vzz_axis": "along b", "isotope": "27Al", "quadrupole_coupling_size_MHz": 1.23, "highest_NQR_line_MHz": 0.332}, "Al2": {"Vzz_1e21_V_per_m2": 0.05, "asymmetry": 0.77, "Vzz_axis": "along a", "isotope": "27Al", "quadrupole_coupling_size_MHz": 0.163, "highest_NQR_line_MHz": 0.045}, "Al3": {"Vzz_1e21_V_per_m2": 0.11, "asymmetry": 0.71, "Vzz_axis": "along b", "isotope": "27Al", "quadrupole_coupling_size_MHz": 0.406, "highest_NQR_line_MHz": 0.113}}}, "structure": {"cell": {"a": 4.251, "b": 6.004, "c": 12.714}, "sites": [["Mo", "2a", 0, 0, 0], ["Ru", "4h", 0, 0.2471, 0.5], ["Ru", "8l", 0, 0.2511, 0.1667], ["Al", "2d", 0.5, 0, 0.5], ["Al", "4i", 0, 0, 0.3321], ["Al", "4j", 0.5, 0, 0.1656]], "relaxed_in": "r²SCAN", "starting_structure": "a calculated one from the Alexandria database"}, "ground_state": {"method": "r²SCAN", "program": "dft", "energy_above_hull_meV_per_atom": 0, "magnetic_order": "none"}, "notes_on_the_results": {"notes": ["By Löwdin's projections, Al1's p orbital along the axis of Vzz holds 0.78 electrons, and the two across it 0.72 each on average; Al2's p orbital along the axis of Vzz holds 0.72 electrons, and the two across it 0.73 each on average; Al3's p orbital along the axis of Vzz holds 0.72 electrons, and the two across it 0.74 each on average. These counts move charge from anions to cations, so they compare only between sites with like neighbours, and to about 0.03 electron. In our tests an imbalance of under 0.2 electron followed the gradient poorly.", "At Mo, Ru1 and Ru2, a coarser mesh of k-points may change the gradient by up to a quarter, or by 0.04 × 10²¹ V/m² where it is small.", "Where the asymmetry is near 1, Vzz's sign and axis say little."]}, "run_times": {"this_property": ["r²SCAN single point with electric field gradients (12 atoms, 1,125 k-points): 12 s on 16 vCPUs (AMD EPYC).", "r²SCAN single point with electric field gradients (12 atoms, 540 k-points): 21 s on 4 vCPUs (AMD EPYC).", "r²SCAN single point (12 atoms, 540 k-points): 25 s on 4 vCPUs (AMD EPYC).", "Together these used 6.3 vCPU-minutes."]}}